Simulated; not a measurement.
{"formula": "MnCoRhSn", "space_group": "F-43m", "property": "magnetic moments under pressure", "method": {"name": "r²SCAN, from cells of slightly less and more volume with the shape and atoms relaxed, at 0 K", "program": "dft", "known_error": "In our tests of r²SCAN on three strongly magnetic metals, the net moment's fall with pressure was within 12% of the measured one in two of them, but three times too small in YFe₂, and in 29 crystals whose d ln m/d ln V was 1 or more, another meta-GGA found no magnetic order in half, and typically differed by a factor of two in the rest."}, "notes": ["The values leave out spin–orbit coupling.", "The remaining notes are on the crystal's structure and ground state.", "r²SCAN puts the magnetic metals Cr, Fe and Co too low in energy beside many of their compounds, so one that has been made can seem unstable, most of all where that element is among its competing phases.", "r²SCAN can give a metal moments that are too large, or that the real one lacks, and can choose the wrong order."], "values": {"log_moment_slope_with_log_volume": 0.46, "hydrostatic_bulk_modulus_GPa": 166}, "structure": {"cell": {"a": 6.137}, "sites": [["Mn", "4a", 0, 0, 0], ["Co", "4c", 0.25, 0.25, 0.25], ["Rh", "4d", 0.75, 0.75, 0.75], ["Sn", "4b", 0.5, 0.5, 0.5]], "relaxed_in": "r²SCAN", "starting_structure": "a calculated one from the Materials Project"}, "ground_state": {"method": "r²SCAN", "program": "dft", "energy_above_hull_meV_per_atom": 3, "magnetic_order": "ferromagnetic"}, "notes_on_the_results": {"notes": ["With 2% less and more volume (steps of 0.02 in ln V), and the shape and atoms relaxed, in the same magnetic order, the pressure changes by +3.51 and −3.15 GPa, which is a bulk modulus of 166 GPa.", "The integral of the spin density's size, which is 1.48 μB per atom, changes by −0.90% when squeezed and by +0.95% when stretched, so d ln m/d ln V is 0.46. The net moment changes by −0.034 and +0.039 μB per formula unit."]}, "run_times": {"this_property": ["r²SCAN relaxation in a fixed cell, 3 runs (4 atoms, 15×15×15 k-mesh, spin-polarised, 1 step): 9 to 13 s each on 16 vCPUs (AMD EPYC), summing to 32 s."]}}